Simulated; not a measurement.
{"formula": "LuPuO4", "space_group": "P4/mmm", "property": "band gap", "method": {"name": "HSE06, without phonons or spin–orbit coupling", "program": "dft", "known_error": "We have no test on such magnets, and in our tests on four magnetic dioxides of actinides HSE06 missed the measured gap by 0.3 eV on average."}, "notes": ["The least direct gap is taken within one spin.", "Spin–orbit coupling, which is left out, splits a partly filled f shell, and may change this gap markedly.", "The remaining notes are on the crystal's structure and ground state.", "A partly filled 5f shell has several states in r²SCAN, and a calculation can end in one that is up to 0.1 eV per atom above the lowest, with another gap and another ranking of the magnetic orders.", "r²SCAN puts the filled 5f levels of plutonium too high and the empty ones too low, so the real gap may be much wider than r²SCAN's, as it was by 1.5 to 2 eV in our tests of three dioxides.", "r²SCAN can choose the wrong magnetic order, or give one to a crystal that really has none."], "caution": "The crystal's structure or ground state is in some doubt; see the notes after the results.", "values": {"band_gap_eV": 1.33, "gap_type": "indirect", "valence_top_at": "M", "conduction_bottom_at": "A", "least_direct_gap_eV": 1.57, "least_direct_gap_at": "A", "band_gap_with_spin_orbit_eV": null}, "structure": {"cell": {"a": 3.722, "c": 5.264}, "sites": [["Lu", "1a", 0, 0, 0], ["Pu", "1d", 0.5, 0.5, 0.5], ["O", "4i", 0, 0.5, 0.2576]], "relaxed_in": "r²SCAN", "starting_structure": "a calculated one, made by putting other elements into a structure from the Materials Project or the Crystallography Open Database and relaxing it with the learned potential PET-OMat"}, "ground_state": {"method": "r²SCAN", "program": "dft", "energy_above_hull_meV_per_atom": 0, "band_gap_eV": 0.35, "band_gap_with_spin_orbit_eV": 0.33, "magnetic_order": "ferromagnetic", "kind_of_order_is_decided_in_this_method": false}, "notes_on_the_results": {"notes": ["Both edges belong to the majority spin.", "HSE06 with spin–orbit coupling isn't set up here for magnets. The change that the coupling makes in r²SCAN would leave a gap of 1.31 eV, but what it does to this partly filled shell there needn't hold in HSE06.", "The remaining notes are on the crystal's structure and ground state.", "The ground state's moments on plutonium are the spins alone, without the orbital moments that spin–orbit coupling brings. The real moments on plutonium, and their order, may be quite different, or they may vanish.", "The magnetic order is undecided, since the lowest states are too close to rank with confidence.", "The gap depends on the order: in r²SCAN and on the same k-points, another state, with opposed spins and no net moment, has a gap that is 0.17 eV wider."]}, "run_times": {"this_property": ["HSE06 single point with band energies, 2 runs (6 atoms, 108 k-points, bands at 4 k-points, spin-polarised): 64 to 73 s each on 16 vCPUs (Intel Xeon).", "PBEsol+U single point, 2 runs (6 atoms, 32 k-points, spin-polarised): 8 to 38 s each on 4 vCPUs (Intel Xeon).", "PBEsol+U search for the lowest filling of the orbitals (6 atoms, 32 k-points, spin-polarised, light settings): 38 s on 4 vCPUs (Intel Xeon).", "Together these used 42 vCPU-minutes."]}}